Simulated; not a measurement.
{"fragment": "CH3CH2CH", "formula": "C3H6", "face": "Co(0001)", "about": "Part of a network of reactions for the thermal atomic layer deposition of Co on itself. The slab was cut from the crystal at rev-vdW-DF2's lattice (a = 2.478, c = 4.003 Å), and is 6.0 Å thick, with its lowest 50% of atoms held. It's a magnet in rev-vdW-DF2, with up to 1.7 μB on an atom, and the learned potentials that proposed its structures take no spin. In rev-vdW-DF2's tests of this slab with Cl, CO and an adatom, a finer k-mesh than the energies' moved an energy of adsorption by up to 0.02 eV (1.2%), a wider cell (where the site was the same) by 0.01 eV (0.7%), and more held layers by 0.02 eV (0.9%), where the percentages are of those energies' mean size. r²SCAN+rVV10 makes the clean slab a stronger magnet than rev-vdW-DF2 does (1.80 μB an atom against 1.67), and can stand apart on it: counted from CH₄ and H₂, it puts a C atom 0.67 eV higher, against at most 0.13 on the pure metals without spin.", "method": "Plane-wave PAW DFT. rev-vdW-DF2 made the structures and vibrations, from starts that learned potentials proposed, and r²SCAN+rVV10, optB88-vdW and RPBE are single points on those structures. optB88-vdW is close kin to rev-vdW-DF2, so their agreement shows little, and RPBE has no dispersion, so it binds large fragments too weakly. A star marks what is adsorbed. Each fragment is alone in its cell on a clean face, where a film that grows is crowded and rough. Energies are electronic, with no zero-point energy unless they say so. The slab is Co64, with its lowest 32 atoms held, in a cell of 0.85 nm² by 25 Å, with a dipole correction. Its k-mesh is 2×2 shifted for structures and 3×3 shifted for energies, which are extrapolated from a Gaussian smearing of 0.2 eV. Each energy had a search for lower electronic states. rev-vdW-DF2's also tested for a magnet, and the other methods have spin only where it found one. Free molecules and solids were relaxed in rev-vdW-DF2 too, in cells and meshes of their own, and each method has one cutoff for them and the slab. Atoms count as bonded within 1.22 times the sum of their covalent radii plus 0.1 Å, and hollows of different stacking aren't told apart. Wavenumbers are with the slab held still, so by the reduced mass the stretch of a bond to one of its atoms is too low, by up to about half where that atom is much the lighter.", "search": "The learned potential PET-MAD relaxed 112 starts, which were made by docking it at random sites. It then tried 64 changes to the lowest. Another learned potential relaxed 144 more starts. DFT relaxed 5 of the proposed structures.", "known_errors": ["Against 9 binding energies of H, O and small molecules on Ru, Rh and Ir, derived from measurements, the mean absolute error was 0.33 eV (29% of the mean size) in rev-vdW-DF2, 0.49 (43%) in r²SCAN+rVV10, 0.33 (29%) in optB88-vdW and 0.29 (25%) in RPBE. In rev-vdW-DF2, all of them were too strong. RPBE's error is mostly that of NH₃ and two alkanes, which it binds too weakly or not at all. In rev-vdW-DF2, 7 differences between them of over 0.2 eV (0.61 on average) were 25% off, and 100% had the right sign. So rev-vdW-DF2 missed our pass mark (0.2 eV and 25%, with differences under 50% off and 85% right in sign). Trends between faces are barely tested. No measured case had a halogen, a precursor or a large ligand, or was on Mo or a compound.", "A random 75 early fragments were searched again, about three times as hard and from another seed. In rev-vdW-DF2 that found a state over 0.1 eV lower (3% of a mean formation energy) in 6 of them, by at most 0.8 eV. The larger ones among them had had about 50 to 65 starts on PET-MAD, where later ones have 112."], "first_starts_that_became_something_else_on_PET-MAD": {"CH3CH2C* + H*": 47}, "formation_energy_eV": {"reaction": "3 CH4(g) → CH3CH2CH* + 3 H2(g)", "rev-vdW-DF2": 1.89, "r²SCAN+rVV10": 2.28, "optB88-vdW": 1.94, "RPBE": 3.01, "range": "1.12 eV, 49% of their mean size (0.39 eV without RPBE)", "signs": "agree"}, "in_rev-vdW-DF2": {"bonded": "C to 3 Co; H to 1 Co", "bonds_to_the_slab_Å": {"C1–Co(s)": [1.95, 1.95, 1.98], "H2–Co(s)": [1.65]}, "own_bonds_Å": {"C1–H2": 1.21, "C1–C3": 1.52, "C3–H4": 1.11, "C3–H5": 1.1, "C3–C6": 1.53, "C6–H7": 1.1, "C6–H8": 1.1, "C6–H9": 1.1}, "bader_charge_e": -0.4, "bader_charges_e": {"C1": -0.48, "H2": -0.03, "C3": 0.06, "H4": 0.01, "H5": 0.01, "C6": 0.03, "H7": 0.0, "H8": -0.01, "H9": 0.0}, "work_function_eV": {"clean": 5.21, "with_it": 4.61}, "d_band_centre_of_the_bonded_atoms_when_clean_eV": -1.39, "moment_of_the_cell_μB": {"clean": 106.89, "with_it": 105.36}, "largest_move_of_a_slab_atom_Å": 0.07, "wavenumbers_cm-1": "63 74 119 209 237 279 357 492 572 764 891 1007 1018 1046 1218 1262 1352 1408 1436 1443 1513 1950 2898 2935 2956 3000 3013", "poses_and_their_eV_above_it_on_the_structures_mesh": [["C to 3 Co; H to 1 Co", 0.0], ["C to 3 Co; H to 1 Co", 0.03]], "structure_Å": "C1 0.00 0.00 1.37; H2 -1.02 -0.59 1.66; C3 0.49 0.33 2.77; H4 0.68 -0.63 3.30; H5 1.46 0.85 2.72; C6 -0.52 1.16 3.57; H7 -0.68 2.14 3.09; H8 -1.49 0.65 3.63; H9 -0.16 1.34 4.59; Co(s) 1.24 -0.73 0.06; Co(s) -0.01 1.44 0.05; Co(s) -1.27 -0.73 0.03"}, "run_times": ["a search for a fragment's poses with the learned potential PET-MAD (73 atoms): 685 s on 16 vCPUs (Intel Xeon).", "relaxations with a learned potential, and not DFT (73 atoms): 20 s on one shared H100.", "rev-vdW-DF2 relaxation of a slab, 6 runs (64 to 73 atoms): 82 to 464 s each on 16 vCPUs (AMD EPYC, Intel Xeon).", "rev-vdW-DF2 single point on a slab, with a search for lower electronic states, 3 runs (64 to 73 atoms): 125 to 495 s each on 16 vCPUs (AMD EPYC, Intel Xeon).", "r²SCAN+rVV10 single point on a slab, with a search for lower electronic states, 2 runs (64 to 73 atoms): 291 to 301 s each on 16 vCPUs (AMD EPYC).", "optB88-vdW single point on a slab, with a search for lower electronic states, 2 runs (64 to 73 atoms): 136 to 274 s each on 16 vCPUs (AMD EPYC, Intel Xeon).", "RPBE single point on a slab, with a search for lower electronic states, 2 runs (64 to 73 atoms): 103 to 219 s each on 16 vCPUs (AMD EPYC, Intel Xeon).", "rev-vdW-DF2 force constants of an adsorbate by finite differences in the DFT code, 2 runs (73 atoms): 619 to 943 s each on 16 vCPUs (AMD EPYC, Intel Xeon)."]}